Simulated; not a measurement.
{"formula": "Sc2Ag", "space_group": "Cmcm", "property": "relaxed structure and formation energy", "method": {"name": "r²SCAN", "program": "dft", "known_error": "On alloys and other crystals with few anions or none in our tests, it missed measured formation enthalpies by 0.05 eV per atom and volumes by 1.5% on average. Its competing phases and elements may have used any of our builds. Put on one zero, their energies agreed within 0.13 meV per atom in nine of ten, but about one magnetic run in fifty ended in another state."}, "notes": ["A learned potential took the relaxation's first steps, and DFT finished it. No distortion of lower symmetry was looked for, except any that an order of spins or orbitals brings, so the crystal may be unstable against one.", "The hull is built from a list of measured and predicted phases of these elements, in the same method. Most of those were relaxed by a learned potential and then loosely by DFT, which in a few left the potential's cell as it was.", "In our tests the cohesive energies of 22 transition metals missed by 0.4 eV per atom on average, and a compound carries its elements' errors in proportion.", "The states at the Fermi level are averaged over about 0.1 eV.", "A label such as Sc1 counts that element's sites, in the structure's order.", "The formation energy is relative to hcp Sc (ferromagnetic in r²SCAN, unlike the real metal; the moments lower that metal by about 40 meV per Sc atom) and fcc Ag."], "values": {"formation_energy_eV_per_atom": -0.154, "energy_above_hull_meV_per_atom": 42, "cohesive_energy_eV_per_atom": 3.8, "band_gap_eV": 0.0, "states_at_fermi_level_per_eV_per_atom": 1.2, "unenhanced_sommerfeld_coefficient_mJ_per_K2_per_mol_of_atoms": 2.83, "density_g_per_cm3": 5.09, "volume_Å3_per_atom": 21.5, "magnetic_order": "none", "dimensions_of_bonding": 3, "is_polar": false, "nearest_neighbours_Å": {"Sc–Ag": 2.89}, "neighbours": {"Sc1": "6 Ag (2 at 2.96 and 4 at 2.99 Å) and 8 Sc (2 at 3.27, 4 at 3.40 and 2 at 3.58 Å)", "Sc2": "2 Ag at 2.89 Å and 10 Sc (4 at 3.09, 2 at 3.27 and 4 at 3.40 Å) [anticuboctahedron]", "Ag": "8 Sc (2 at 2.89, 2 at 2.96 and 4 at 2.99 Å) and 4 Ag (2 at 3.33 and 2 at 3.40 Å) [distorted anticuboctahedron]"}, "lowest_mixture_of_other_formulas": [{"formula": "ScAg", "space_group": "Pm-3m", "share_of_atoms": 0.667, "formation_energy_eV_per_atom": -0.266, "structure_is_from": "the Materials Project"}, {"formula": "Sc", "share_of_atoms": 0.333}], "energy_above_that_mixture_meV_per_atom": 24}, "structure": {"cell": {"a": 3.404, "b": 15.415, "c": 4.915}, "sites": [["Sc", "4c", 0, 0.0844, 0.25], ["Sc", "4c", 0, 0.7754, 0.25], ["Ag", "4c", 0, 0.427, 0.25]], "relaxed_in": "r²SCAN", "before_relaxation": {"source": "a calculated one from the Alexandria database", "space_group": "Cmcm", "cell": {"a": 3.328, "b": 15.65, "c": 4.98}, "sites": [["Sc", "4c", 0, 0.0889, 0.25], ["Sc", "4c", 0, 0.7759, 0.25], ["Ag", "4c", 0, 0.4304, 0.25]]}}, "notes_on_the_results": {"notes": ["The crystal lies 42 meV per atom above another structure of this formula, one from Alexandria in space group Fd-3m. That structure has a formation energy of −0.195 eV per atom and 21.6 Å³ per atom, and is listed with 24 atoms in its primitive cell. On its own mesh of k-points, that structure's gap is zero in r²SCAN.", "No lower state came from starting with parallel or opposed spins."]}, "run_times": {"relaxation_and_ground_state": ["The learned potential PET-MAD, first guess at the structure, which DFT may not use (6 atoms): 13 s on 4 vCPUs (Intel Xeon).", "r²SCAN single point, 13 runs: from 7 s (6 atoms, 288 k-points, light settings) to 32 s (12 atoms, 120 k-points, spin-polarised, light settings) on 4 vCPUs (Intel Xeon), summing to 3.8 min.", "r²SCAN single point, 4 runs (12 atoms, spin-polarised, light settings): from 8 s to 27 s (both of those: 144 k-points) on 16 vCPUs, summing to 68 s.", "r²SCAN relaxation (6 atoms, 288 k-points, 5 steps): 19 s on 4 vCPUs (Intel Xeon).", "r²SCAN single point with band energies (6 atoms, 360 k-points, bands at 319 k-points): 12 s on 16 vCPUs (Intel Xeon).", "Together these used 38 vCPU-minutes."]}}